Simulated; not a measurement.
{"formula": "Cs2NpO2Cl4", "space_group": "C2/m", "property": "magnetic ground state among collinear orders", "method": {"name": "r²SCAN+U (U = 1 eV on Np)", "program": "dft", "known_error": "Our tests don't give its error for the magnetic order of a compound of Np or Pu, and it can choose the wrong order, or give one to a crystal that really has none."}, "notes": ["The moments are spins alone, and a site's is that within a sphere whose radius is about 0.4 of its atom's shortest bond.", "The values with spin–orbit coupling rest on a further run, with no atom moved and the spins started along c. All the others leave it out. A small change in an actinide's spin doesn't show that the coupling matters little.", "The moments on neptunium are the spins alone, without the orbital moment, which opposes the spin and is usually as large or larger. The real moments on neptunium, and their order, may be quite different, or they may vanish.", "With spin–orbit coupling a gap in r²SCAN+U is usually too narrow, so it needn't be nearer the real one than the gap without."], "caution": "Some of these results are doubtful; see the notes after them.", "values": {"magnetic_order": "ferromagnetic", "kind_of_order_is_decided_in_this_method": false, "net_moment_μB_per_formula_unit": 1.0, "magnetisation_T": 0.044, "site_moments_μB": {"Np": 0.82, "O": -0.04}, "with_spin_orbit": {"sizes_of_spin_moments_μB": {"Np": 0.75}, "net_spin_moment_μB_per_formula_unit": 0.92}, "without_it_on_the_same_k_points": {"sizes_of_spin_moments_μB": {"Np": 0.82}, "net_spin_moment_μB_per_formula_unit": 1.0}, "list_of_orders": [{"order": "spins opposed in all of the Np–Np pairs at 5.87 Å and half at 7.12 Å", "energy_meV_per_magnetic_atom": -0.1}, {"order": "spins opposed in none of the Np–Np pairs at 5.87 Å and half at 7.12 Å", "energy_meV_per_magnetic_atom": -0.1}, {"order": "spins opposed in none of the Np–Np pairs at 5.87 Å and all at 7.12 Å", "energy_meV_per_magnetic_atom": 0.0}, {"order": "spins opposed in all of the Np–Np pairs at 5.87 Å and all at 7.12 Å", "energy_meV_per_magnetic_atom": 0.0}, {"order": "parallel spins", "energy_meV_per_magnetic_atom": 0}]}, "structure": {"cell": {"a": 11.988, "b": 7.691, "c": 5.871, "beta": 100.35}, "sites": [["Cs", "4i", 0.3344, 0, 0.6792], ["Np", "2a", 0, 0, 0], ["O", "4i", 0.1159, 0, 0.2304], ["Cl", "8j", 0.1, 0.2508, 0.7957]], "relaxed_in": "r²SCAN+U (U = 1 eV on Np)", "starting_structure": "a calculated one from the Alexandria database"}, "ground_state": {"method": "r²SCAN+U", "program": "dft", "energy_above_hull_meV_per_atom": 0}, "notes_on_the_results": {"notes": ["By their coarse meshes of k-points, the list's energies can be several meV off.", "The lowest orders that were compared lie within 1 meV per magnetic atom of each other, so in this method the crystal would order only below about 10 K, if at all, unless other pairs of spins couple more strongly.", "The magnetic order is undecided, since the lowest states are too close to rank with confidence. One of them has opposed spins and no net moment, and the values are for another.", "No state is clearly lower than this one, of those found from seven collinear starts. The list's distances and energies, per Np, are from rougher runs with fewer k-points, on the structure relaxed from parallel spins. With the full k-points, and relaxed only where that promised a gain, the best other state lies 0.1 meV per Np lower. That is so slight that parallel spins are shown by convention. The gap depends on the order: in r²SCAN+U and on the same k-points, another state, with opposed spins and no net moment, has a gap that is 0.06 eV wider. The list leaves out further states, from 0.0 up.", "The electrons with a U may settle in several states, and this is the lowest that a search found in this cell."]}}